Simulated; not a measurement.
{"formula": "YBiO3", "space_group": "R3c", "property": "point defect", "of": {"defect": "interstitial Bi"}, "method": {"name": "r²SCAN supercell at one k-point, searched from several starting structures in PBEsol, corrected for its size, and set against HSE06's band edges", "program": "VASP 6.6.1, with our DFT code for the band edges and the permittivity, and pydefect 0.10.1 for the correction"}, "notes": ["Charges from +5 to −3 were calculated, in a supercell of 60 atoms whose images lie 10.5 Å apart. There, at one mean-value k-point, away from Γ, VASP relaxed 30 defect structures with PBEsol, and then, with r²SCAN, the best at each charge that the defect held. A relaxation stops, often at its first step in the second functional, once it is predicted to gain under 4 meV more in the first or 8 meV in the second, and that gain is counted. One that runs out of steps may have up to 50 meV left. The size correction (after Kumagai and Oba) uses a static permittivity of 21 to 26 by axis.", "The band edges are HSE06's, by our DFT code, 4.3 eV apart. Aligned by the mean electrostatic potential, HSE06's valence-band top lies 0.55 eV below r²SCAN's, and its conduction-band bottom 0.18 eV above r²SCAN's, whose gap is 3.57 eV with the supercell's settings. These values leave out spin–orbit coupling, which narrows the ground state's gap by 0.46 eV. Unless it is said below, a deep level stays put while those edges move, so its depth changes by that edge's shift.", "Each charge's spin was chosen at a k-point that splits degenerate levels, and in PBEsol unless another came close there, so a higher one may be the true one. Only its likeliest places were calculated, so a lower one may have been missed. Only the nearest neighbours are listed, so longer bonds may be left out.", "The remaining notes are on the crystal's structure and ground state.", "With spin–orbit coupling a gap in r²SCAN is usually too narrow, so it needn't be nearer the real one than the gap without."], "caution": "Some of these results are doubtful; see the notes after them.", "structure": {"cell": {"a": 6.055, "c": 15.025}, "sites": [["Y", "6a", 0, 0, 0], ["Bi", "6a", 0, 0, 0.2119], ["O", "18b", 0.0464, 0.2907, 0.1118]], "relaxed_in": "r²SCAN", "starting_structure": "a calculated one from the Materials Project"}, "values": {"stable_charges": null, "transition_levels": null, "formation_energy_with_fermi_level_at_valence_band_top_eV": null, "formation_energy_with_fermi_level_in_mid_gap_eV": null}, "ground_state": {"method": "r²SCAN", "program": "our DFT code", "energy_above_hull_meV_per_atom": 65, "magnetic_order": "none"}, "notes_on_the_results": {"notes": ["The defect's levels aren't settled, since at a charge of +5 the whole cell rearranged. Started from the same rearrangement, the perfect supercell gains nothing that matters in PBEsol, so the rearrangement is the defect's own, and reaches too far for this cell.", "The study goes on without counting those runs of the defect, so none of the numbers below is settled. That leaves no calculated state at a charge of +5, though one there may be stable. It may lie far lower, so any formation energy below may be far too high, and any charge beyond those that were calculated is a guess. As the Fermi level rises through the gap, the defect's charge goes from +4 to +3, then +1, then −2, then −3. (+4/+3) lies 0.76 eV above the valence-band top and 3.55 eV below the conduction-band bottom. (+3/+1) lies 2.30 eV above the valence-band top and 2.01 eV below the conduction-band bottom. It takes more than one electron at once (negative U), and there the charge +2 lies 0.16 eV higher. (+1/−2) lies 2.79 eV above the valence-band top and 1.51 eV below the conduction-band bottom. It takes more than one electron at once, but there the charge 0 lies 0.10 eV higher and −1 lies 0.08 eV higher, so near that a negative U isn't shown. (−2/−3) lies 3.79 eV above the valence-band top and 0.51 eV below the conduction-band bottom.", "At a charge of +3, it has 6 O at 2.22 to 2.68 Å, and one Bi atom has moved 0.7 Å away from it. At a charge of +4, with one unpaired electron and 68% of the atoms' spin on seven O and one Bi, it has 5 O at 2.16 to 2.49 Å, and one Bi atom has moved 0.8 Å away from it. At a charge of +1, it has 4 O at 2.23 to 2.69 Å, and one Bi atom has moved 1.1 Å away from it. At a charge of −2, with one unpaired electron and 57% of the atoms' spin on one Bi, it has 2 O at 2.34 Å and 1 Bi at 2.80 Å, and one Bi atom has moved 1.3 Å away from it. At a charge of −3, it has 3 O at 2.33 to 2.78 Å, and one Bi atom has moved 1.4 Å away from it.", "Formation energy, not settled: 4.13 eV with the Fermi level in mid-gap (−3.08 eV at the valence-band top and 1.53 eV at the conduction-band bottom), under the conditions of growth that favour the defect most, with a chemical potential, counted from the element at 0 K, of 0.00 eV for Bi, in equilibrium with elemental Bi. Under the conditions that favour it least, it costs 1.66 eV more. Where the energy is below zero, the defect would form until it had moved the Fermi level. These energies put the crystal 65 meV per atom above its competing phases of other formulas, so it is taken as level with them, which narrows the chemical potentials' range or fixes them.", "At a charge of +2 the defect can capture an electron from the conduction-band bottom, which frees 2.17 eV. Its luminescence isn't settled, since its levels aren't, so these numbers are only for information. The atoms then move, by 3.6 amu^½ Å in mass-weighted distance, and give 0.77 eV to phonons, so the emission peaks at 1.39 eV. Of that relaxation, 0.27 eV is the correction for the cell's size, mostly for the ions' polarisation beyond it. The motion and its forces are only those within the cell. By the forces that set off that motion, the phonons' mean energy is 44 meV, and so the Huang–Rhys factor is 18. That makes the band 0.43 eV wide at half its height in the cold, and 0.52 eV at 300 K. The two states' parabolas cross 0.63 eV up, which is the classical barrier to capture without light. Any error in HSE06's gap passes into these energies. This capture is at the level (+2/+1), 2.13 eV above the valence-band top and 2.17 eV below the conduction-band bottom. That isn't among the levels above, since the state at a charge of +2 misses being stable by 0.16 eV where it comes nearest. In that state, with one unpaired electron and 40% of the atoms' spin on one Bi, it has 4 O at 2.20 to 2.66 Å, and one Bi atom has moved 1.1 Å away from it.", "At a charge of −1 and −3 at least one starting structure didn't settle, or rearranged the whole cell, and is left out.", "These further numbers aren't settled. A state at a charge of +5 isn't counted, since the whole cell rearranged. If it is counted, then by r²SCAN's own states, at +5, +4, +3, +2, +1, 0, −1, −2 and −3, (+5/+4) lies 0.67 eV above the valence-band top.", "The remaining notes are on the crystal's structure and ground state.", "Another structure of this formula, one built by analogy in space group C2/c, lies 14 meV per atom below the crystal.", "Without spin–orbit coupling, a wide gap in r²SCAN of an oxide of Bi is typically within about 10% of the measured edge of absorption."], "on_the_method": {"known_error": "This sort of defect wasn't checked systematically, but donors' levels deeper than 0.1 eV were 0.4 eV from measured ones on average, and anion vacancies' 0.6 eV; formation energies were 0.5 eV off for Schottky and Frenkel pairs, nearly all in halides, and a like calculation of neutral oxygen vacancies was 0.8 eV off."}}, "run_times": {"this_property": ["Our DFT code, r²SCAN single point (10 atoms, 4×4×4 k-mesh): 9 s on 4 vCPUs (Intel Xeon Platinum 8488C).", "Our DFT code, HSE06 single point with band energies (10 atoms, 3×3×3 k-mesh, bands at 4 k-points): 24 s on 16 vCPUs (AMD EPYC).", "Our DFT code, r²SCAN single point with band energies (10 atoms, 5×5×5 k-mesh, bands at 4 k-points): 8 s on 4 vCPUs (AMD EPYC).", "Our DFT code, r²SCAN DFPT Γ-point phonons, permittivity and Born charges with their ground state (10 atoms, 4×4×4 k-mesh, further k-points of its own for the field's response): 20 s on 16 vCPUs (AMD EPYC).", "pydefect, finite-size charge corrections, 38 runs: 2 to 4 s each on 4 vCPUs (AMD EPYC), summing to 1.9 min.", "Its runs, timed or not, include those on the perfect crystal, and any on an element, but not those behind its hull of competing phases."]}}